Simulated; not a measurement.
{"material": "monolayer GaS on Td-WTe₂", "family": "contacts to monolayer semiconductors", "design": {"channel": "GaS", "contact": "Td-WTe2", "face": null}, "system": "monolayer GaS on Td-WTe₂", "channel": "GaS", "contact": "Td-WTe₂", "contact_structure": "Td, of 1T′ sheets", "contact_face": "(001)", "method": "One unstrained sheet on a slab of the contact, relaxed in r²SCAN+rVV10 by our DFT code, with 0.1 eV of Gaussian smearing, from a structure that the learned potential PET-MAD had chosen and relaxed. The free sheet's HSE06 band edges, with spin–orbit shifts from r²SCAN in VASP, are placed by the electrostatic potential at the sheet's innermost atoms. The values are the cells' weighted mean.", "check_against_measurements": {"summary": "Against published spectra of 18 monolayers on clean conductors (such as those of Bruix et al.), hole barriers were 0.20 eV off (root mean square, and 0.64 at worst), and the change from one channel to another 0.13 eV off, while three monolayer transistors' electron barriers (Xing et al. and Liu et al.) were 0.16 to 0.63 eV under the calculated ones. The change from one contact to another is much less sure: in those spectra it was 0.23 eV off, no better than predicting no change (0.20), and in devices, mostly of thicker flakes that were calculated as one sheet, it was 0.34 eV off against 0.42, a gain that rests on one laboratory's series, with only 5 of 14 large calculated changes measured at half their size or more. One more measured contact gave no result, as its relaxation didn't settle. A later comparison, with one spectrum each of MoSSe, WSSe, PtTe₂, phosphorene, arsenene and PbI₂ (such as that of Sakano et al.), was worse: their hole barriers were 0.38 eV off (0.73 for phosphorene), and a change of channel 0.41 eV, against 0.73 for predicting none. Beyond those, only the dichalcogenides of Mo and W, PtSe₂, InSe and GaSe were compared. The other properties, the metallic compounds and most of the other contacts weren't.", "properties": {"electron barrier": {"bar": "missed, with an error of 0.23 eV in a change of contact in spectra, against 0.20 for predicting no change, though it met the bar in devices and, over all the spectra, for a change of channel", "least_change_taken_as_resolved": "0.45 eV"}, "hole barrier": {"bar": "missed, with an error of 0.23 eV in a change of contact in spectra, against 0.20 for predicting no change, though it met the bar in devices and, over all the spectra, for a change of channel", "least_change_taken_as_resolved": "0.45 eV"}}, "failed": {"a barrier's change between two contacts, against spectra": "an error in a change of 0.23 eV, against a bar of 0.40 and 0.20 for predicting no change, though it beat that against devices"}}, "limits": "This is an ideal, clean and static contact to an undoped sheet, unlike a metal that is evaporated straight onto one. The free sheet's edges are moved rigidly, which leaves out the contact's screening of the gap and the mixing of their states. Barriers read from transistors can be far lower. Only pure Fe, Co and Ni have spin, and no charge density wave is looked for, though a contact's free top layer can relax into one. The sheet can shift one thin slab's work function by up to about 0.3 eV.", "definitions": "The electron barrier is the sheet's conduction edge less the Fermi level, and the hole barrier the Fermi level less its valence edge. The spacing is between the two facing planes of atoms. The work of separation parts the two without letting either relax.", "free_sheet": {"structure": "GaSe type", "lattice_A": [3.576, 3.576], "ionisation_energy_eV": 6.808, "electron_affinity_eV": 3.534}, "values": {"electron_barrier_eV": 1.172, "hole_barrier_eV": 2.102, "work_function_of_slab_underside_eV": 4.731, "vacuum_level_change_on_adding_sheet_eV": -0.018, "rigid_work_of_separation_J_per_m2": 0.254, "spacing_between_outer_planes_A": 3.268}, "cells": [{"contact_thickness": "2 layers", "contact_strains": [0.0221, -0.0133], "area_A2": 22.15, "weight": 1, "values": {"electron_barrier_eV": 1.172, "hole_barrier_eV": 2.102, "work_function_of_slab_underside_eV": 4.731, "vacuum_level_change_on_adding_sheet_eV": -0.018, "rigid_work_of_separation_J_per_m2": 0.254, "spacing_between_outer_planes_A": 3.268}, "largest_force_eV_per_A": 0.009, "structure_from_learned_potential": {"cell_A": [[3.576, 0.0, 0.0], [0.0, 6.194, 0.0], [0.0, 0.0, 33.334]], "symbols": ["Ga", "Ga", "S", "S", "Ga", "Ga", "S", "S", "Te", "Te", "W", "W", "Te", "Te", "Te", "Te", "W", "W", "Te", "Te"], "positions_A": [[1.752, 5.482, 25.252], [1.752, 5.489, 22.803], [1.754, 7.547, 26.334], [1.752, 7.559, 21.726], [3.542, 8.58, 25.256], [3.54, 8.59, 22.808], [3.54, 10.646, 26.332], [3.54, 10.65, 21.714], [-0.033, 0.338, 18.522], [1.751, 3.464, 17.919], [1.753, 5.956, 16.555], [-0.03, 1.946, 16.336], [-0.033, 4.433, 14.992], [1.758, 1.369, 14.366], [1.788, 4.284, 11.158], [0.0, 1.152, 10.538], [0.0, 4.892, 9.187], [1.788, 2.692, 8.968], [1.788, 0.24, 7.602], [0.0, 3.296, 7.0]]}, "structure_after_dft": {"cell_A": [[3.576, 0.0, 0.0], [0.0, 6.194, 0.0], [0.0, 0.0, 33.334]], "symbols": ["Ga", "Ga", "S", "S", "Ga", "Ga", "S", "S", "Te", "Te", "W", "W", "Te", "Te", "Te", "Te", "W", "W", "Te", "Te"], "positions_A": [[1.758, 5.459, 25.178], [1.758, 5.455, 22.738], [1.758, 7.524, 26.254], [1.759, 7.528, 21.678], [3.546, 8.56, 25.185], [3.547, 8.56, 22.749], [3.546, 10.624, 26.258], [3.546, 10.616, 21.66], [-0.005, 0.342, 18.401], [1.784, 3.478, 17.806], [1.783, 5.951, 16.446], [-0.004, 1.957, 16.227], [-0.004, 4.433, 14.901], [1.784, 1.368, 14.267], [1.788, 4.284, 11.343], [0.0, 1.152, 10.708], [0.0, 4.892, 9.384], [1.788, 2.692, 9.161], [1.788, 0.24, 7.809], [0.0, 3.296, 7.204]]}}], "run_times": ["starting structure from the learned potential PET-MAD (20 atoms): 25 s on 16 vCPUs (AMD EPYC).", "r²SCAN+rVV10 relaxation in our DFT code (20 atoms): 95 s on 16 vCPUs (AMD EPYC).", "r²SCAN+rVV10 single point in our DFT code (20 atoms): 39 s on 16 vCPUs (AMD EPYC).", "r²SCAN+rVV10 single points on the whole and its two parts in our DFT code (20 atoms): 37 s on 16 vCPUs (AMD EPYC)."]}